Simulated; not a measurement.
{"formula": "RaICl", "space_group": "Pnma", "property": "relaxed structure and formation energy", "method": {"name": "r²SCAN+rVV10", "program": "our DFT code", "known_error": "On compounds with a large volume per atom in our tests, it missed measured formation enthalpies by 0.06 eV per atom and volumes by 1.7% on average."}, "notes": ["A learned potential took the relaxation's first steps, and DFT finished it. No distortion of lower symmetry was looked for, except any that an order of spins or orbitals brings, so the crystal may be unstable against one.", "The values with spin–orbit coupling rest on a further run, with no atom moved. All the others leave it out. In our tests on six compounds, our DFT code and VASP differed by 0.01 eV per atom on average in the coupling's effect on the formation energy.", "The hull is built from a list of measured and predicted phases of these elements, in the same method. Most of those were relaxed by a learned potential and then loosely by DFT, which in a few left the potential's cell as it was.", "The formation energy is relative to bcc Ra, solid I₂ and Cl₂ molecules.", "Our list of phases has no other structure of this formula, so none was compared.", "Nearly all the compounds of Ra from which the hull is built are copies of like elements' compounds, so a missing competing phase is likelier than usual.", "Radium has no stable isotope, so this crystal is radioactive.", "The gap of a halide in r²SCAN+rVV10 is typically 25 to 35% too narrow, by our tests.", "With spin–orbit coupling a gap in r²SCAN+rVV10 is usually too narrow, so it needn't be nearer the real one than the gap without."], "values": {"formation_energy_eV_per_atom": -2.574, "energy_above_hull_meV_per_atom": 0, "cohesive_energy_eV_per_atom": 4.05, "band_gap_eV": 4.32, "gap_is_direct": true, "least_direct_gap_eV": 4.32, "density_g_per_cm3": 5.86, "volume_Å3_per_atom": 36.68, "magnetic_order": "none", "formation_energy_with_spin_orbit_eV_per_atom": -2.562, "band_gap_with_spin_orbit_eV": 4.07, "least_direct_gap_with_spin_orbit_eV": 4.07, "dimensions_of_bonding": 3, "is_polar": false, "nearest_neighbours_Å": {"Ra–Cl": 3.22, "Ra–I": 3.65}, "neighbours": {"Ra": "4 Cl (2 at 3.22, 1 at 3.23 and 1 at 3.29 Å) and 5 I (1 at 3.65, 2 at 3.70 and 2 at 3.72 Å)", "I": "5 Ra (1 at 3.65, 2 at 3.70 and 2 at 3.72 Å)", "Cl": "4 Ra (2 at 3.22, 1 at 3.23 and 1 at 3.29 Å)"}, "lowest_mixture_of_other_formulas": [{"formula": "Ra7I2Cl12", "space_group": "P-6", "share_of_atoms": 0.583, "formation_energy_eV_per_atom": -2.855, "structure_is_by_analogy": true}, {"formula": "RaI2", "space_group": "Pnma", "share_of_atoms": 0.417, "formation_energy_eV_per_atom": -2.064, "structure_is_by_analogy": true}], "energy_above_that_mixture_meV_per_atom": -49}, "structure": {"cell": {"a": 8.726, "b": 5.132, "c": 9.829}, "sites": [["Ra", "4c", 0.2194, 0.25, 0.1186], ["I", "4c", 0.4777, 0.25, 0.8265], ["Cl", "4c", 0.3542, 0.25, 0.4317]], "relaxed_in": "r²SCAN+rVV10", "before_relaxation": {"source": "a guess, made by putting other elements into another crystal's structure, with its cell estimated from like compounds, by learned potentials and a fit to DFT's volumes", "space_group": "Pnma", "cell": {"a": 9.01, "b": 5.39, "c": 9.431}, "sites": [["Ra", "4c", 0.203, 0.25, 0.1079], ["I", "4c", 0.4916, 0.25, 0.821], ["Cl", "4c", 0.3405, 0.25, 0.4268]]}}, "notes_on_the_results": {"notes": ["Through its 5 I and 4 Cl, Ra shares faces with 4 Ra, edges with 8 Ra, and corners with 4 Ra.", "The relaxed crystal is itself among the listed phases, one built by analogy with a form of BaIBr.", "No moments survive from a start with parallel spins.", "The band gap is direct, at Γ."]}, "run_times": {"relaxation_and_ground_state": ["The learned potential PET-MAD, first guess at the structure, which DFT may not use (12 atoms): 11 s on 4 vCPUs (AMD EPYC).", "Our DFT code, r²SCAN+rVV10 single point, 2 runs (12 atoms): 17 s (16 k-points) and 2.1 min (24 k-points, spin-polarised) on 4 vCPUs.", "Our DFT code, r²SCAN+rVV10 relaxation, 2 runs (12 atoms): 32 s (90 k-points, 2 steps) and 1.9 min (24 k-points, 11 steps) on 16 vCPUs (Intel Xeon).", "Our DFT code, r²SCAN+rVV10 relaxation (12 atoms, 24 k-points, 2 steps): 36 s on 4 vCPUs (AMD EPYC).", "Our DFT code, r²SCAN+rVV10 single point with band energies (12 atoms, 24 k-points, bands at 35 k-points): 19 s on 16 vCPUs (Intel Xeon).", "Our DFT code, r²SCAN+rVV10 single point with band energies (12 atoms, 24 k-points, bands at 5 k-points): 20 s on 4 vCPUs (AMD EPYC).", "Our DFT code, r²SCAN+rVV10+SOC single point with band energies, 2 runs (12 atoms, 16 k-points): 2.1 min (bands at 12 k-points) and 10 min (with a search for the band edges over many further k-points) on 16 vCPUs (Intel Xeon).", "Together these used 4.2 vCPU-hours."]}}